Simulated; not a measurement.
{"formula": "VCo2Pd", "space_group": "R-3m", "property": "electric field gradients and quadrupole couplings", "method": {"name": "r²SCAN", "program": "our DFT code", "known_error": "In our tests on 74 crystals, none a known magnet or with a U, 83 quadrupole couplings lay typically 10% from the measured ones, but small ones can be far off, and in four salts with nearly degenerate d orbitals Fe's Mössbauer splittings were mostly 1.6 to 3 times too large."}, "notes": ["The gradients are for atoms at rest. Vzz is the tensor's principal value of largest size. A coupling is the size of eQVzz/h, for the isotope's tabulated quadrupole moment Q (Stone, IAEA, INDC(NDS)-0833, 2021). A site's number counts its element's sites in the structure's order.", "The gradient at Pd is what is left of large parts that cancel. In our repeats of gradients over 0.3 × 10²¹ V/m² that passed our other checks, our DFT code's and VASP's sizes differed by over a quarter at 3 of 36 sites of Pd and 12 of 55 of Pt.", "The gradients are those of the magnetic state, whose order, uneven filling of the orbitals or slight distortion can give a site a gradient or an asymmetry that the structure's symmetry forbids. Where it makes a site's atoms differ, the largest is given. An NQR line leaves out the hyperfine field of that order, which would split it.", "The remaining notes are on the crystal's structure and ground state.", "r²SCAN puts the magnetic metals Cr, Fe and Co too low in energy beside many of their compounds, so one that has been made can seem unstable, most of all where that element is among its competing phases.", "r²SCAN can give a metal moments that are too large, or that the real one lacks, and can choose the wrong order."], "caution": "Some of these results are doubtful; see the notes after them.", "values": {"sites": {"V1": {"Vzz_1e21_V_per_m2": -0.9, "asymmetry": 0.0, "Vzz_axis": "along c", "isotope": "51V", "quadrupole_coupling_size_MHz": 1.13, "highest_NQR_line_MHz": 0.242}, "V2": {"Vzz_1e21_V_per_m2": -0.88, "asymmetry": 0.0, "Vzz_axis": "along c", "isotope": "51V", "quadrupole_coupling_size_MHz": 1.1, "highest_NQR_line_MHz": 0.237}, "Co": {"Vzz_1e21_V_per_m2": -1.73, "asymmetry": 0.15, "isotope": "59Co", "quadrupole_coupling_size_MHz": 17.6, "highest_NQR_line_MHz": 3.76}, "Pd": {"Vzz_1e21_V_per_m2": -6.03, "asymmetry": 0.42, "isotope": "105Pd", "quadrupole_coupling_size_MHz": 96.2, "highest_NQR_line_MHz": 27.9}}}, "structure": {"cell": {"a": 5.206, "c": 18.888}, "sites": [["V", "3a", 0, 0, 0], ["V", "6c", 0, 0, 0.2131], ["Co", "18h", 0.1641, 0.8359, 0.5523], ["Pd", "9e", 0.5, 0, 0]], "relaxed_in": "r²SCAN", "starting_structure": "a guess, made by putting other elements into another crystal's structure, and relaxing or resizing it with learned potentials"}, "ground_state": {"method": "r²SCAN", "program": "our DFT code", "energy_above_hull_meV_per_atom": 85, "magnetic_order": "ferrimagnetic"}, "notes_on_the_results": {"notes": ["By Löwdin's projections, V1's d orbitals hold 3.86 electrons, and dxy + dx²−y² − (dxz + dyz)/2 − dz² is −0.01, with z along the axis of Vzz; V2's d orbitals hold 3.89 electrons, and dxy + dx²−y² − (dxz + dyz)/2 − dz² is −0.05, with z along the axis of Vzz. These counts move charge from anions to cations, so they compare only between sites with like neighbours, and to about 0.03 electron. A positive imbalance makes Vzz more positive, but uneven p orbitals, which aren't counted, often outweigh it.", "At Co and Pd, a coarser mesh of k-points may change the gradient by up to a quarter, or by 0.04 × 10²¹ V/m² where it is small."]}, "run_times": {"this_property": ["Our DFT code, r²SCAN single point with electric field gradients, 2 runs (12 atoms, spin-polarised): 48 s (675 k-points) and 68 s (1,600 k-points) on 16 vCPUs (Intel Xeon).", "Our DFT code, r²SCAN single point (12 atoms, 675 k-points, spin-polarised): 48 s on 16 vCPUs (Intel Xeon).", "Together these used 44 vCPU-minutes."]}}